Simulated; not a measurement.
{"formula": "Ni4CoPdSe8", "space_group": "F-43m", "property": "magnetocrystalline anisotropy and orbital moments", "method": {"name": "r²SCAN with spin–orbit coupling, by second variation with a local stand-in for r²SCAN's exchange–correlation kernel in the spins' response", "program": "dft", "known_error": "We haven't tested its orbital moments against measurements."}, "notes": ["Orbital moments are means over a site's atoms, within atomic spheres, in second variation, and positive where parallel to the atom's spin.", "The finest k-mesh has 216 points, with 145 empty bands and a smearing of 0.1 eV.", "The remaining notes are on the crystal's structure and ground state.", "Without a U, r²SCAN can turn an insulating sulfide or selenide with moments into a metal, as r²SCAN did GaV₄S₈ in our tests, though most such metals had no gap in HSE06 either.", "r²SCAN can give a metal moments that are too large, or that the real one lacks, and can choose the wrong order."], "values": {"anisotropy_constant_MJ_per_m3": null, "orbital_moments_μB": {"spins along a": {"Ni": 0.031, "Co": 0.104, "Pd": 0.024}}}, "structure": {"cell": {"a": 10.108}, "sites": [["Ni", "16e", 0.6247, 0.6247, 0.6247], ["Co", "4a", 0, 0, 0], ["Pd", "4c", 0.25, 0.25, 0.25], ["Se", "16e", 0.3885, 0.3885, 0.3885], ["Se", "16e", 0.8662, 0.8662, 0.8662]], "relaxed_in": "r²SCAN", "starting_structure": "a calculated one, made by putting other elements into a structure from the Materials Project or the Crystallography Open Database and relaxing it with the learned potential PET-OMat"}, "ground_state": {"method": "r²SCAN", "program": "dft", "energy_above_hull_meV_per_atom": 24, "magnetic_order": "ferrimagnetic"}, "notes_on_the_results": {"notes": ["In the calculated order, spins are parallel out to 3.58 Å, and opposed in all of the Co–Ni pairs at 4.19 Å. The real crystal's pattern can be another.", "Spin–orbit coupling is added to the collinear state by second variation. In r²SCAN the spin moments within atomic spheres are Ni −0.55, Co 1.94, Pd 0.17 μB.", "The crystal and its order are cubic, so to second order in the coupling no direction is favoured. The fourth-order constant that is left isn't calculated. In a metal it is usually some hundredths of a MJ/m³, but can be much more where an atom has a large orbital moment."]}, "run_times": {"this_property": ["r²SCAN single point with force-theorem magnetic anisotropy (14 atoms, 6×6×6 k-mesh, spin-polarised): 48 s on 16 vCPUs (AMD EPYC)."]}}